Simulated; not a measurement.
{"formula": "Cu8ZnIn2", "space_group": "Immm", "property": "electric field gradients and quadrupole couplings", "method": {"name": "r²SCAN", "program": "dft", "known_error": "In our tests on 74 crystals, 83 quadrupole couplings of various elements lay typically 10% from the measured ones, and within 25% four times in five, though small ones can be far off."}, "notes": ["The gradients are for atoms at rest. Vzz is the tensor's principal value of largest size. A coupling is the size of eQVzz/h, for the isotope's tabulated quadrupole moment Q (Stone, IAEA, INDC(NDS)-0833, 2021). A site's number counts its element's sites in the structure's order.", "Spin–orbit coupling is left out, which can move the gradients at and beside In. In our tests it moved some heavy elements' by next to nothing, and Bi's in Bi₂Se₃ by over half."], "caution": "Some of these results are doubtful; see the notes after them.", "values": {"sites": {"Cu1": {"Vzz_1e21_V_per_m2": -1.27, "asymmetry": 0.62, "Vzz_axis": "along c", "isotope": "63Cu", "quadrupole_coupling_size_MHz": 6.76, "highest_NQR_line_MHz": 3.59}, "Cu2": {"Vzz_1e21_V_per_m2": -2.87, "asymmetry": 0.19, "Vzz_axis": "along b", "isotope": "63Cu", "quadrupole_coupling_size_MHz": 15.3, "highest_NQR_line_MHz": 7.68}, "Cu3": {"Vzz_1e21_V_per_m2": 1.99, "asymmetry": 0.35, "Vzz_axis": "at 73° to its shortest bond (to Cu)", "isotope": "63Cu", "quadrupole_coupling_size_MHz": 10.6, "highest_NQR_line_MHz": 5.4}, "Zn": {"Vzz_1e21_V_per_m2": -1.64, "asymmetry": 0.03, "isotope": "67Zn", "quadrupole_coupling_size_MHz": 4.85, "highest_NQR_line_MHz": 1.46}, "In": {"Vzz_1e21_V_per_m2": 8.56, "asymmetry": 0.76, "isotope": "115In", "quadrupole_coupling_size_MHz": 160, "highest_NQR_line_MHz": 25.4}}}, "structure": {"cell": {"a": 3.478, "b": 7.987, "c": 10.92}, "sites": [["Cu", "4g", 0, 0.2237, 0], ["Cu", "4i", 0, 0, 0.1714], ["Cu", "8l", 0, 0.2644, 0.3314], ["Zn", "2b", 0, 0.5, 0.5], ["In", "4j", 0.5, 0, 0.3622]], "relaxed_in": "r²SCAN", "starting_structure": "a calculated one from the Alexandria database"}, "ground_state": {"method": "r²SCAN", "program": "dft", "energy_above_hull_meV_per_atom": 38, "magnetic_order": "none"}, "notes_on_the_results": {"notes": ["By Löwdin's projections, Cu1's d orbitals hold 9.79 electrons, and dxy + dx²−y² − (dxz + dyz)/2 − dz² is +0.01, with z along the axis of Vzz; Cu2's d orbitals hold 9.79 electrons, and dxy + dx²−y² − (dxz + dyz)/2 − dz² is −0.02, with z along the axis of Vzz; Cu3's d orbitals hold 9.79 electrons, and dxy + dx²−y² − (dxz + dyz)/2 − dz² is +0.01, with z along the axis of Vzz. These counts move charge from anions to cations, so they compare only between sites with like neighbours, and to about 0.03 electron. A positive imbalance makes Vzz more positive, but uneven p orbitals, which aren't counted, often outweigh it.", "At Zn and In, a coarser mesh of k-points may change the gradient by up to a quarter, or by 0.04 × 10²¹ V/m² where it is small."]}, "run_times": {"this_property": ["r²SCAN single point with electric field gradients, 2 runs (11 atoms): 11 s (675 k-points) and 18 s (1,280 k-points) on 16 vCPUs (AMD EPYC).", "r²SCAN single point (11 atoms, 648 k-points): 55 s on 4 vCPUs (AMD EPYC).", "Together these used 11 vCPU-minutes."]}}